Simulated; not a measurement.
{"formula": "Sr3Ta2VO9", "space_group": "P-3m1", "property": "electric field gradients and quadrupole couplings", "method": {"name": "r²SCAN+U (U = 1 eV on V)", "program": "dft", "known_error": "In our tests on 74 crystals, none a known magnet or with a U, 83 quadrupole couplings lay typically 10% from the measured ones, but small ones can be far off, and in four salts with nearly degenerate d orbitals Fe's Mössbauer splittings were mostly 1.6 to 3 times too large."}, "notes": ["The gradients are for atoms at rest. Vzz is the tensor's principal value of largest size. A coupling is the size of eQVzz/h, for the isotope's tabulated quadrupole moment Q (Stone, IAEA, INDC(NDS)-0833, 2021). A site's number counts its element's sites in the structure's order.", "Spin–orbit coupling is left out, which can move the gradients at and beside Ta. In our tests it moved some heavy elements' by next to nothing, and Bi's in Bi₂Se₃ by over half.", "The gradients are those of the magnetic state, whose order, uneven filling of the orbitals or slight distortion can give a site a gradient or an asymmetry that the structure's symmetry forbids. Where it makes a site's atoms differ, the largest is given. An NQR line leaves out the hyperfine field of that order, which would split it.", "The remaining notes are on the crystal's structure and ground state.", "In our tests on oxides, the gap in r²SCAN with a U missed measured ones by 0.5 eV on average, and was about as often too wide as too narrow.", "r²SCAN+U can choose the wrong magnetic order, or give one to a crystal that really has none."], "caution": "The crystal's structure or ground state is in some doubt; see the notes after the results.", "structure": {"cell": {"a": 5.664, "c": 6.97}, "sites": [["Sr", "1a", 0, 0, 0], ["Sr", "2d", "1/3", "2/3", 0.3393], ["Ta", "2d", "1/3", "2/3", 0.8236], ["V", "1b", 0, 0, 0.5], ["O", "3e", 0.5, 0, 0], ["O", "6i", 0.1694, 0.8306, 0.6724]], "relaxed_in": "r²SCAN+U (U = 1 eV on V)", "starting_structure": "a calculated one from the Alexandria database"}, "values": {"sites": {"Sr1": {"Vzz_1e21_V_per_m2": -0.88, "asymmetry": 0.01, "isotope": "87Sr", "quadrupole_coupling_size_MHz": 6.47, "highest_NQR_line_MHz": 1.08}, "Sr2": {"Vzz_1e21_V_per_m2": 0.67, "asymmetry": 0.06, "isotope": "87Sr", "quadrupole_coupling_size_MHz": 4.9, "highest_NQR_line_MHz": 0.817}, "Ta": {"Vzz_1e21_V_per_m2": 2.18, "asymmetry": 0.04, "isotope": "181Ta", "quadrupole_coupling_size_MHz": 167, "highest_NQR_line_MHz": 35.8}, "V": {"Vzz_1e21_V_per_m2": 0.127, "asymmetry": 0.55, "Vzz_axis": "towards a neighbouring O", "isotope": "51V", "quadrupole_coupling_size_MHz": 0.159, "highest_NQR_line_MHz": 0.033}, "O1": {"Vzz_1e21_V_per_m2": 1.22, "asymmetry": 0.03, "isotope": "17O", "quadrupole_coupling_size_MHz": 0.757, "highest_NQR_line_MHz": 0.227}, "O2": {"Vzz_1e21_V_per_m2": 0.39, "asymmetry": 0.78, "isotope": "17O", "quadrupole_coupling_size_MHz": 0.243, "highest_NQR_line_MHz": 0.067}}}, "ground_state": {"method": "r²SCAN+U", "program": "dft", "energy_above_hull_meV_per_atom": 0, "magnetic_order": "antiferromagnetic"}, "notes_on_the_results": {"notes": ["By Löwdin's projections, V's d orbitals hold 3.52 electrons, and dxy + dx²−y² − (dxz + dyz)/2 − dz² is +0.01, with z along the axis of Vzz. These counts move charge from anions to cations, so they compare only between sites with like neighbours, and to about 0.03 electron. A positive imbalance makes Vzz more positive, but uneven p orbitals, which aren't counted, often outweigh it.", "The remaining notes are on the crystal's structure and ground state.", "The lowest calculated mixture of competing phases rests on the fitted energy of V, with which that metal's compounds are usually off by 0.1 eV for each of its atoms, and seldom by over 0.3. Alloys and other metal-rich compounds of V are left out in r²SCAN+U, and one of them might lower the mixture.", "A non-collinear magnetic order, of which none was calculated, is likely to be lower."]}, "run_times": {"this_property": ["r²SCAN+U single point with electric field gradients (30 atoms, 96 k-points, spin-polarised): 46 s on 16 vCPUs (AMD EPYC).", "r²SCAN+U single point (30 atoms, 96 k-points, spin-polarised): 54 s on 16 vCPUs (AMD EPYC).", "Together these used 27 vCPU-minutes."]}}